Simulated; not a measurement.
{"film": "amorphous In–Ga–Zn oxide (In:Ga:Zn = 10:1:1)", "defect": "an oxygen vacancy", "method": "Plane-wave PAW DFT in VASP 6.6.1, with the potentials In_d, Ga_d_GW, Zn, O and H, at 450 eV, in a periodic amorphous cell of about 72 metal atoms, made self-consistent at the one k-point (¼, ¼, ¼). Each run begins with a rough one in PBEsol, which in a charged cell gives a BRMIX warning, as it starts from neutral atoms. Every run is a single point at a structure that r²SCAN relaxed in our DFT code, in a cell that a learned potential had quenched. A defect's structure is a minimum from a search about one site. It needn't be the lowest there, nor its charge the stable one. The cell has one defect for about 100 O, and a uniform background cancels any charge. Its O are matched to the perfect film's by the least movement, which also names any vacant site, and a distance from the defect is from the nearest of that site and its H. The O K edge is the absorption of X-rays by one O's 1s electron, in the dipole approximation, as the mean of three polarisations. The cell is made self-consistent, without spin, with a whole 1s electron or half of one taken from that O and from the cell, in the meta-GGA r²SCAN or LAK. With that density held, the empty levels are found at four special k-points. A line's energy is its level, plus the cost in total energy of the whole hole in the same functional, plus one constant for each method, which puts crystalline ZnO's highest peak at 537.6 eV, the median of seven published spectra, which span 1.1 eV. Lines are Gaussians, 1 eV wide at half height, and there are no vibrations or excitations of a second electron. Everything is for 528 to 548 eV. The edge is where the cross-section first reaches 0.25 Mb, the mean energy is weighted by it, and a peak is a maximum that stands out by 3% of the highest. An initial-state shift is the depth of r²SCAN's 1s level with no hole, less the mean in the perfect cell. For that, the levels of the half of the atoms that lie furthest from the defect are aligned with the perfect cell's. The O is the hydroxyl's, or at a vacancy the one within 4 Å whose level the vacancy changes most, up or down. It's compared with the O at the same site of the perfect film. A film's spectrum would be the mean over all its O. In, Ga and Zn count as bonded to O within 2.65, 2.35 and 2.5 Å, and to H within 2.45, 2.2 and 2.25, and H to O within 1.3.", "film's_making": "The film is modelled by 7 cubic, periodic and stoichiometric cells of 177 atoms, with no surface and no hydrogen of their own. A learned potential cooled each from a melt, at 30 K/ps from 1,900 to 700 K, at no pressure. Most compositions were cooled more slowly, but those like this one then tend to crystallise. 1 more of this film's cells was dropped for beginning to crystallise. r²SCAN relaxed the cells to zero pressure, though a cube keeps a shear stress of about 1 GPa, and aged them: it put a vacancy (neutral, and +2) or a proton at each O, or a hydride beside each metal atom, relaxed, undid that and relaxed again, and kept any form that was over 0.04 eV lower with no O–O or metal–metal bond. A wider search can still find lower ones. A sputtered or ALD film isn't made so, and its structure may differ.", "known_errors": "At three sites in r²SCAN with a whole hole, a 3×3×3 mesh in place of the four k-points changed the cross-section by 1% on average, and moved the edge and peaks by at most 0.1 eV, though a faint peak can come or go. No larger cell was tried, and no second code has repeated a spectrum.", "lab_check": "Six measured peaks of crystalline β-Ga₂O₃, In₂O₃ and Mg(OH)₂ were compared with our nearest ones. On the scale that we had fixed beforehand, from the highest peaks of ZnO and MgO, r²SCAN's with a whole hole were 1.0 eV off on average, or 30% of the peaks' spacing, which misses our bar of 15%. That matched different peaks of MgO, so after seeing the spectra we set the scale here on ZnO alone. On it the miss is 0.5 eV (15%) with a whole hole in either functional, which is no fresh test. Half a hole does as well on the oxides, but gives no separate first peak in the hydroxide. The heights weren't checked, and we found no measured spectrum of a film like these or of a defect.", "series": "O K edges: oxygen vacancies in amorphous In–Ga–Zn oxide (In:Ga:Zn = 10:1:1)", "cell": {"name": "cell 6, site 133", "atoms_with_no_defect": "In60 Ga6 Zn6 O105", "side_Å": 13.31, "film's_density_g/cm³": 6.57}, "charge": "0", "metals_about_the_vacant_site_in_the_perfect_film": "In4", "atoms_within_4_Å_of_the_defect_or_described_below,_by_their_numbers_in_this_cell,_xyz_in_Å": "the vacant site: 0.00 0.00 0.00; In 25: -1.65 0.38 -0.32; In 36: 0.10 -1.85 0.66; In 8: 0.53 2.01 1.36; O 130: -0.76 1.12 -2.15; O 81: 1.11 -2.03 -1.46; In 2: 0.81 -0.37 -2.77; O 157: -1.43 2.52 0.48; O 74: 1.42 2.56 -0.42; O 164: -0.77 1.28 2.87; O 101: -0.51 -1.71 2.77; O 103: 2.14 -2.17 1.30; O 139: -3.11 -0.04 1.21; O 114: -2.94 -0.88 -1.48; O 158: 1.99 1.08 2.58; Zn 67: 2.79 -0.66 2.35; In 7: 0.61 2.89 -2.31; In 58: -2.19 -0.54 3.15", "about_this_form": ["In r²SCAN this form's highest filled level lies 0.3 to 0.7 eV under the conduction edge. "], "O": "atom 74", "is": "the most changed O within 4 Å", "neighbours_(and_how_many_O_each_metal_has)": "In at 2.06 Å (5 O), In at 2.09 Å (6 O), In at 2.09 Å (6 O)", "from_the_defect_Å": 2.95, "in_the_perfect_film": "In at 2.07 Å (6 O), In at 2.08 Å (6 O), In at 2.09 Å (6 O)", "moved_from_there_Å": 0.19, "initial-state_shift_in_r²SCAN_eV": -0.04, "of_which_the_change_from_the_perfect_film_eV": 0.23, "absorption_in_the_perfect_film": {"cross-section_in_Mb_at_every_0.5_eV_from_528_eV": {"r²SCAN, whole hole": "0.00 0.00 0.00 0.00 0.01 0.03 0.08 0.19 0.36 0.58 0.84 1.07 1.07 0.80 0.57 0.51 0.58 0.70 0.79 0.85 0.89 0.85 0.68 0.57 0.51 0.45 0.40 0.39 0.40 0.38 0.35 0.30 0.26 0.25 0.24 0.24 0.28 0.31 0.30 0.29 0.29", "r²SCAN, half a hole": "0.00 0.00 0.00 0.01 0.03 0.07 0.14 0.23 0.35 0.49 0.71 1.04 1.19 0.95 0.65 0.57 0.66 0.77 0.87 1.00 1.11 1.03 0.89 0.82 0.71 0.61 0.57 0.55 0.52 0.49 0.42 0.35 0.31 0.28 0.27 0.30 0.33 0.34 0.32 0.31 0.30", "LAK, whole hole": "0.00 0.00 0.00 0.00 0.01 0.03 0.09 0.20 0.37 0.58 0.82 1.04 1.06 0.84 0.60 0.50 0.56 0.68 0.77 0.82 0.86 0.82 0.64 0.53 0.48 0.42 0.38 0.37 0.38 0.37 0.34 0.30 0.26 0.25 0.24 0.25 0.28 0.31 0.31 0.29 0.28"}, "peaks_in_eV_(and_Mb)": {"r²SCAN, whole hole": "533.7 (1.12), 538.1 (0.89)", "r²SCAN, half a hole": "533.9 (1.19), 538.0 (1.11), 546.2 (0.34)", "LAK, whole hole": "533.8 (1.09), 538.1 (0.87)"}, "edge_eV": {"r²SCAN, whole hole": 531.71, "r²SCAN, half a hole": 531.58, "LAK, whole hole": 531.68}, "mean_energy_eV": {"r²SCAN, whole hole": 538.11, "r²SCAN, half a hole": 538.32, "LAK, whole hole": 538.09}}, "absorption_with_the_defect": {"cross-section_in_Mb_at_every_0.5_eV_from_528_eV": {"r²SCAN, whole hole": "0.00 0.00 0.00 0.00 0.01 0.03 0.11 0.30 0.54 0.67 0.74 0.84 0.88 0.79 0.62 0.56 0.60 0.73 0.84 0.81 0.79 0.80 0.71 0.56 0.46 0.42 0.42 0.44 0.45 0.45 0.38 0.30 0.25 0.24 0.23 0.22 0.23 0.26 0.27 0.27 0.28", "r²SCAN, half a hole": "0.00 0.00 0.00 0.01 0.03 0.08 0.20 0.38 0.52 0.59 0.69 0.85 0.98 0.89 0.69 0.60 0.69 0.86 0.91 0.92 1.00 1.03 0.90 0.76 0.63 0.59 0.58 0.60 0.62 0.55 0.43 0.34 0.30 0.28 0.26 0.26 0.29 0.30 0.29 0.29 0.29", "LAK, whole hole": "0.00 0.00 0.00 0.00 0.01 0.04 0.13 0.32 0.54 0.64 0.70 0.80 0.88 0.82 0.65 0.56 0.59 0.73 0.81 0.78 0.76 0.78 0.68 0.53 0.43 0.39 0.39 0.41 0.44 0.44 0.38 0.31 0.26 0.24 0.23 0.22 0.23 0.26 0.28 0.27 0.27"}, "peaks_in_eV_(and_Mb)": {"r²SCAN, whole hole": "533.9 (0.88), 537.1 (0.84), 542.2 (0.46)", "r²SCAN, half a hole": "534.1 (0.98), 538.3 (1.04), 541.9 (0.62)", "LAK, whole hole": "534.0 (0.88), 537.0 (0.81), 542.3 (0.45)"}, "edge_eV": {"r²SCAN, whole hole": 531.39, "r²SCAN, half a hole": 531.15, "LAK, whole hole": 531.34}, "mean_energy_eV": {"r²SCAN, whole hole": 538.04, "r²SCAN, half a hole": 538.21, "LAK, whole hole": 538.01}}, "change_from_the_perfect_film_eV": {"edge": {"r²SCAN, whole hole": -0.31, "r²SCAN, half a hole": -0.43, "LAK, whole hole": -0.34}, "mean energy": {"r²SCAN, whole hole": -0.07, "r²SCAN, half a hole": -0.11, "LAK, whole hole": -0.07}}, "run_times": ["r²SCAN ground state, with core levels and field gradients, in VASP, 2 runs (176 to 177 atoms): 648 to 793 s each on 16 vCPUs (AMD EPYC).", "r²SCAN single point with a core hole, and its absorption at that density, in VASP, 2 runs (176 to 177 atoms): 1,601 to 1,622 s each on 16 vCPUs (AMD EPYC).", "r²SCAN single point with half a core hole, and its absorption at that density, in VASP, 2 runs (176 to 177 atoms): 1,496 to 3,282 s each on 16 vCPUs (AMD EPYC).", "LAK single point with a core hole, and its absorption at that density, in VASP, 2 runs (176 to 177 atoms): 3,222 to 3,260 s each on 16 vCPUs (AMD EPYC).", "LAK ground state, with core levels and field gradients, in VASP, 2 runs (176 to 177 atoms): 621 to 716 s each on 16 vCPUs (AMD EPYC, Intel Xeon)."]}